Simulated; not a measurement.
{"formula": "CoTeS2", "space_group": "R-3m", "property": "relaxed structure and formation energy", "method": {"name": "r²SCAN", "program": "dft", "known_error": "On compounds other than oxides and halides in our tests, it missed measured formation enthalpies by 0.06 eV per atom and volumes by 1.6% on average. Its competing phases and elements may have used any of our builds. Put on one zero, their energies agreed within 0.13 meV per atom in nine of ten, but about one magnetic run in fifty ended in another state."}, "notes": ["A learned potential took the relaxation's first steps, and DFT finished it. No distortion of lower symmetry was looked for, except any that an order of spins or orbitals brings, so the crystal may be unstable against one.", "The values with spin–orbit coupling rest on a further run, with no atom moved. All the others leave it out.", "The hull is built from a list of measured and predicted phases of these elements, in the same method. Most of those were relaxed by a learned potential and then loosely by DFT, which in a few left the potential's cell as it was.", "In our tests the cohesive energies of 22 transition metals missed by 0.4 eV per atom on average, and a compound carries its elements' errors in proportion.", "The states at the Fermi level are averaged over about 0.1 eV.", "Our list of phases has no other structure of this formula, so none was compared."], "caution": "Some of these results are doubtful; see the notes after them.", "structure": {"cell": {"a": 3.421, "c": 22.694}, "sites": [["Co", "3a", 0, 0, 0], ["Te", "3b", 0, 0, 0.5], ["S", "6c", 0, 0, 0.3828]], "relaxed_in": "r²SCAN", "before_relaxation": {"source": "a calculated one from the Alexandria database", "space_group": "R-3m", "cell": {"a": 3.425, "c": 22.742}, "sites": [["Co", "3a", 0, 0, 0], ["Te", "3b", 0, 0, 0.5], ["S", "6c", 0, 0, 0.3821]]}}, "values": {"formation_energy_eV_per_atom": -0.255, "energy_above_hull_meV_per_atom": 90, "cohesive_energy_eV_per_atom": 3.48, "band_gap_eV": 0.0, "states_at_fermi_level_per_eV_per_atom": 0.35, "unenhanced_sommerfeld_coefficient_mJ_per_K2_per_mol_of_atoms": 0.83, "density_g_per_cm3": 5.43, "volume_Å3_per_atom": 19.17, "magnetic_order": "none", "formation_energy_with_spin_orbit_eV_per_atom": -0.258, "band_gap_with_spin_orbit_eV": 0.0, "states_at_fermi_level_with_spin_orbit_per_eV_per_atom": 0.34, "dimensions_of_bonding": 3, "is_polar": false, "nearest_neighbours_Å": {"Co–S": 2.27, "Te–S": 2.66}, "neighbours": {"Co": "6 S at 2.27 Å [CoS₆ octahedron, angles 82 to 98°]", "Te": "2 S at 2.66 Å (180° apart)", "S": "3 Co at 2.27 Å and 1 Te at 2.66 Å"}, "shortest_distances_of_other_pairs_Å": {"Co–Co": 3.42}, "lowest_mixture_of_other_formulas": [{"formula": "CoS2", "space_group": "Pa-3", "share_of_atoms": 0.75, "formation_energy_eV_per_atom": -0.46, "structure_is_from": "the Materials Project"}, {"formula": "Te", "share_of_atoms": 0.25}], "energy_above_that_mixture_meV_per_atom": 90}, "notes_on_the_results": {"notes": ["In a separate calculation of its elastic constants at 0 K, a strain lowered the structure's energy, so it came out mechanically unstable. These values are for it undistorted.", "Through its 6 S, Co shares edges with 6 Co. That count leaves out Te.", "The formation energy is relative to ferromagnetic fcc Co (lower in r²SCAN than its usual form), trigonal Te and orthorhombic S₈.", "No lower state came from starting with parallel or opposed spins."]}, "run_times": {"relaxation_and_ground_state": ["The learned potential PET-OMat, first guess at the structure, which DFT may not use (4 atoms): 11 s on 4 vCPUs (AMD EPYC).", "r²SCAN single point, 12 runs: from 4 s (4 atoms, 400 k-points, light settings) to 11 s (8 atoms, 200 k-points, spin-polarised, light settings) on 4 vCPUs, summing to 89 s.", "r²SCAN relaxation (4 atoms, 578 k-points, 6 steps): 9 s on 4 vCPUs (AMD EPYC).", "r²SCAN relaxation (4 atoms, 3,200 k-points, 5 steps): 10 s on 16 vCPUs (AMD EPYC).", "r²SCAN single point with band energies (4 atoms, 722 k-points, bands at 319 k-points): 11 s on 4 vCPUs (AMD EPYC).", "r²SCAN single point with density of states (4 atoms, 2,646 k-points): 14 s on 4 vCPUs (AMD EPYC).", "r²SCAN+SOC single point with density of states (4 atoms, 2,646 k-points): 14 s on 16 vCPUs (AMD EPYC).", "Together these used 15 vCPU-minutes."]}}